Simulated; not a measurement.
{"formula": "Rb2VO2F3", "space_group": "Pnma", "property": "electric field gradients and quadrupole couplings", "method": {"name": "r²SCAN", "program": "dft", "known_error": "In our tests on 74 crystals, 83 quadrupole couplings of various elements lay typically 10% from the measured ones, and within 25% four times in five, though small ones can be far off."}, "notes": ["The gradients are for atoms at rest. Vzz is the tensor's principal value of largest size. A coupling is the size of eQVzz/h, for the isotope's tabulated quadrupole moment Q (Stone, IAEA, INDC(NDS)-0833, 2021). A site's number counts its element's sites in the structure's order.", "The remaining notes are on the crystal's structure and ground state.", "In a chromate or an alkali metal's vanadate, the gap in r²SCAN can be too wide, as four were by 15 to 23% in our tests."], "caution": "Some of these results are doubtful; see the notes after them.", "structure": {"cell": {"a": 7.551, "b": 5.813, "c": 11.807}, "sites": [["Rb", "4c", 0.0218, 0.25, 0.2169], ["Rb", "4c", 0.3203, 0.25, 0.9125], ["V", "4c", 0.3063, 0.25, 0.5728], ["O", "8d", 0.1901, 0.0297, 0.6157], ["F", "4a", 0, 0, 0], ["F", "4c", 0.2284, 0.25, 0.4206], ["F", "4c", 0.4759, 0.25, 0.6871]], "relaxed_in": "r²SCAN", "starting_structure": "a guess, made by putting other elements into another crystal's structure, and relaxing or resizing it with learned potentials"}, "values": {"sites": {"Rb1": {"Vzz_1e21_V_per_m2": -3.17, "asymmetry": 0.81, "isotope": "87Rb", "quadrupole_coupling_size_MHz": 10.2, "highest_NQR_line_MHz": 5.65}, "Rb2": {"Vzz_1e21_V_per_m2": -2.85, "asymmetry": 0.09, "isotope": "87Rb", "quadrupole_coupling_size_MHz": 9.21, "highest_NQR_line_MHz": 4.61}, "V": {"Vzz_1e21_V_per_m2": -5.35, "asymmetry": 0.11, "Vzz_axis": "along b", "isotope": "51V", "quadrupole_coupling_size_MHz": 6.73, "highest_NQR_line_MHz": 1.44}, "O": {"Vzz_1e21_V_per_m2": 3.89, "asymmetry": 0.94, "isotope": "17O", "quadrupole_coupling_size_MHz": 2.41, "highest_NQR_line_MHz": 0.643}, "F1": {"Vzz_1e21_V_per_m2": 8.34, "asymmetry": 0.05}, "F2": {"Vzz_1e21_V_per_m2": 8.23, "asymmetry": 0.02}, "F3": {"Vzz_1e21_V_per_m2": 7.87, "asymmetry": 0.11}}}, "ground_state": {"method": "r²SCAN", "program": "dft", "energy_above_hull_meV_per_atom": 0, "magnetic_order": "none"}, "notes_on_the_results": {"notes": ["By Löwdin's projections, V's d orbitals hold 3.19 electrons, and dxy + dx²−y² − (dxz + dyz)/2 − dz² is −0.27, with z along the axis of Vzz. These counts move charge from anions to cations, so they compare only between sites with like neighbours, and to about 0.03 electron. A positive imbalance makes Vzz more positive, but uneven p orbitals, which aren't counted, often outweigh it.", "Where the asymmetry is near 1, Vzz's sign and axis say little."]}, "run_times": {"this_property": ["r²SCAN single point with electric field gradients (32 atoms, 80 k-points): 13 s on 16 vCPUs (Intel Xeon).", "r²SCAN single point (32 atoms, 80 k-points): 19 s on 16 vCPUs (Intel Xeon).", "Together these used 8.5 vCPU-minutes."]}}